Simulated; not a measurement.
{"formula": "Y6RuCu5", "space_group": "Cmmm", "property": "Mössbauer parameters", "of": {"nucleus": "99Ru"}, "method": {"name": "r²SCAN", "program": "dft", "known_error": "In our tests its isomer shifts missed 11 measured ones by 0.06 mm/s on average, of a range of 1.9."}, "notes": ["The parameters are for atoms at rest. Velocities are for the γ ray of 89.4 keV. The coupling is eQVzz, for the excited level's tabulated quadrupole moment Q of +231 mb (Stone, IAEA, INDC(NDS)-0833, 2021).", "The isomer shift is against Ru metal, from the density at the nucleus by a straight line that is fitted to the measured shifts of 11 sites. Four of those are complex ions, which we calculated in salts of our own choice. We haven't compared this nucleus's calculated couplings with measured ones."], "caution": "Some of these results are doubtful; see the notes after them.", "structure": {"cell": {"a": 4.886, "b": 14.67, "c": 6.89}, "sites": [["Y", "4k", 0, 0, 0.2449], ["Y", "8n", 0, 0.3355, 0.247], ["Ru", "2b", 0.5, 0, 0], ["Cu", "2c", 0.5, 0, 0.5], ["Cu", "4i", 0, 0.1648, 0], ["Cu", "4j", 0, 0.1652, 0.5]], "relaxed_in": "r²SCAN", "starting_structure": "a calculated one from the Alexandria database"}, "values": {"sites": {"Ru": {"isomer_shift_mm_per_s": 0.07, "quadrupole_coupling_mm_per_s": 0.11, "Vzz_1e21_V_per_m2": 1.46, "asymmetry": 0.38, "Vzz_axis": "along c"}}}, "ground_state": {"method": "r²SCAN", "program": "dft", "energy_above_hull_meV_per_atom": 18, "magnetic_order": "none"}, "notes_on_the_results": {"notes": ["At Ru, a coarser mesh of k-points changes the quadrupole coupling by 0.01 mm/s.", "By Löwdin's projections, Ru's d orbitals hold 7.61 electrons, and dxy + dx²−y² − (dxz + dyz)/2 − dz² is −0.01, with z along the axis of Vzz. These counts move charge from anions to cations, so they compare only between sites with like neighbours, and to about 0.03 electron. A positive imbalance makes Vzz more positive, but uneven p orbitals, which aren't counted, often outweigh it."]}, "run_times": {"this_property": ["r²SCAN single point with electric field gradients, 2 runs (12 atoms): 15 s (360 k-points) and 25 s (756 k-points) on 16 vCPUs (AMD EPYC).", "r²SCAN single point (12 atoms, 360 k-points): 16 s on 16 vCPUs (AMD EPYC).", "Together these used 15 vCPU-minutes."]}}